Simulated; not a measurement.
{"molecule": "BH3", "what": "The cross section and rate for the ionisation of borane by electrons, with its polarisability, in the gas", "formula": "H3B", "about": "Each species is calculated as one molecule in vacuum, in its lowest form found. Molecules are chosen to fill series, and some have never been made.", "series": ["The ions of MH3, in the gas", "The ions of BH2X, in the gas", "The ions of BX3, in the gas", "The ions of BHₙ, in the gas", "The ions of BH₃₋ₙMeₙ, in the gas", "The ions of BH₃₋ₙEtₙ, in the gas", "The ions of BH₃₋ₙ(iPr)ₙ, in the gas", "The ions of BH₃₋ₙ(tBu)ₙ, in the gas", "The ions of BH₃₋ₙ(CF3)ₙ, in the gas", "The ions of BH₃₋ₙ(vinyl)ₙ, in the gas", "The ions of BH₃₋ₙ(SiH3)ₙ, in the gas", "The ions of BH₃₋ₙFₙ, in the gas", "The ions of BH₃₋ₙClₙ, in the gas", "The ions of BH₃₋ₙBrₙ, in the gas", "The ions of BH₃₋ₙIₙ, in the gas", "The ions of BH₃₋ₙ(NCO)ₙ, in the gas", "The ions of BH₃₋ₙ(NH2)ₙ, in the gas", "The ions of BH₃₋ₙ(NHMe)ₙ, in the gas", "The ions of BH₃₋ₙ(NMe2)ₙ, in the gas", "The ions of BH₃₋ₙ(OH)ₙ, in the gas", "The ions of BH₃₋ₙ(OMe)ₙ, in the gas", "The ions of BH₃₋ₙ(OEt)ₙ, in the gas", "The ions of BH₃₋ₙ(OiPr)ₙ, in the gas", "The ions of BH₃₋ₙ(SH)ₙ, in the gas", "The ions of BH₃₋ₙ(SMe)ₙ, in the gas"], "method": {"structure": "The lowest form found of the neutral, a singlet, from starts that the learned potential OrbMol-v2 proposed. It was relaxed in ωB97X-D3(BJ), in PySCF.", "cross_section": "The binary-encounter-Bethe (BEB) model of Kim and Rudd (Phys. Rev. A 50, 3954), a formula with no fitted constant, on the binding and kinetic energies of Hartree–Fock orbitals from PySCF 2.15.1. Those are in def2-TZVP. The level with the largest share (100%) of the orbital that ωB97X-D3(BJ)'s ion lacks is moved to ωB97M-V's vertical ionisation energy, as is any that lies above that, and the others keep Hartree–Fock's energies, which are often too deep. The rates depend strongly on those levels, so they're rougher than the peak. It's the total over all the ions that a collision gives, but leaves out excitation followed by autoionisation. Orbitals of like energies are listed together.", "on_G₀W₀'s_levels": "The same sum, on ωB97X-D3(BJ)'s orbitals in that basis, with their binding energies from PySCF's G₀W₀ (density-fitted, by analytic continuation), and with no level moved. Each estimates a band of the photoelectron spectrum, without spin–orbit coupling, though beyond about 20 eV a real band often breaks up into satellites. Levels that DFT puts deeper than 40 eV only keep DFT's energies, and are marked so. A level's make-up is Löwdin's, in the free atoms' orbitals.", "dipole_and_polarisability": "ωB97M-V without its VV10 term, in PySCF, with all electrons in x2c-TZVPPall and diffuse functions. The polarisability is the electronic part alone, from the dipole in small static fields."}, "checks_against_measurements": ["On 13 measured peak cross sections of main-group molecules (etchants, CO2 and halides of Si, Ga, Ge and Sn), BEB on Hartree–Fock's levels is off by a mean of 1.54 Å² (20.6%), and it misses the limits that were set beforehand (20% in values, 50% in their differences, and 85% of those with the right sign). Its mean signed error is -9.8%, and its largest is 3.71 Å². Its differences between related molecules are 38% off, and 10 of the 11 that are clearly not zero have the right sign. On those 13, BEB on G₀W₀'s levels is off by 22.7%, and misses the limits too. On 7 more (alcohols, oxides of nitrogen and C2H2), which are too few to judge, the two are off by 12.5% and 20.6%, or 16.1% and 19.5% with a rough value for SiMe4.", "The rates, and the cross sections away from the peak, aren't checked.", "On 240 measured photoelectron bands up to 20 eV, of 50 small closed-shell molecules with no metal (matched in order), G₀W₀ is off by a mean of 0.24 eV (1.6%) and at most 1.0 eV, which passes the limit of 3% that was set beforehand. On 58 measured first bands of closed shells, many with heavy atoms, G₀W₀ is off by a mean of 0.15 eV (1.3%) and at most 0.5 eV, which passes the limit of 3% that was set beforehand. Radicals' aren't checked.", "On 16 measured polarisabilities (of hydrides, halides, three metallocenes and OsO4), ωB97M-V is off by a mean of 0.31 Å³ (3.6%), which passes the limit of 6% that was set beforehand, as do its trends. It had no case like this one, so this counts as unchecked."], "vertical_ionisation_energy_eV": {"ωB97M-V": 13.18, "PBE0-D3(BJ)": 13.02, "r²SCAN-D4": 12.94, "B2GP-PLYP-D3(BJ)": 13.15, "CCSD(T)": 13.29}, "Hartree–Fock_orbitals_[binding_eV,kinetic_eV,electrons]": [[13.5, 19.5, 4, "moved to the ionisation energy"], [19.1, 23.1, 2], [207.2, 296.7, 2]], "BEB_cross_section_Å²": {"15 eV": 0.312, "20 eV": 1.12, "30 eV": 2.32, "50 eV": 3.14, "70 eV": 3.24, "100 eV": 3.07, "200 eV": 2.32, "500 eV": 1.31, "1000 eV": 0.786}, "its_peak": {"eV": 66, "Å²": 3.24}, "BEB_rate_coefficient_for_Maxwellian_electrons_m³_per_s": {"kT = 2 eV": {"value": 3.7e-17, "with_the_methods'_highest_and_lowest_ionisation_energies": [3.5e-17, 4.4e-17]}, "kT = 3 eV": {"value": 4.5e-16, "with_the_methods'_highest_and_lowest_ionisation_energies": [4.3e-16, 5e-16]}, "kT = 5 eV": {"value": 3.7e-15, "with_the_methods'_highest_and_lowest_ionisation_energies": [3.6e-15, 4e-15]}, "kT = 10 eV": {"value": 2.2e-14, "with_the_methods'_highest_and_lowest_ionisation_energies": [2.2e-14, 2.3e-14]}}, "on_G₀W₀'s_levels": {"G₀W₀_levels_[binding_eV,kinetic_eV,electrons,make-up]": [[13.4, 19.8, 4, "50% H 1s, 43% B 2p"], [18.3, 24.0, 2, "51% H 1s, 47% B 2s"], [186.9, 296.2, 2, "99% B 1s", "DFT's"]], "BEB_cross_section_Å²": {"15 eV": 0.27, "20 eV": 1.09, "30 eV": 2.3, "50 eV": 3.12, "70 eV": 3.23, "100 eV": 3.06, "200 eV": 2.32, "500 eV": 1.32, "1000 eV": 0.789}, "its_peak": {"eV": 66, "Å²": 3.23}, "BEB_rate_coefficient_for_Maxwellian_electrons_m³_per_s": {"kT = 2 eV": 3.4e-17, "kT = 3 eV": 4.2e-16, "kT = 5 eV": 3.6e-15, "kT = 10 eV": 2.2e-14}, "agreement": "Its first level, at 13.36 eV, is 1% above ωB97M-V's vertical ionisation energy. Its peak is within 1% of that on Hartree–Fock's levels, and its rate at kT = 3 eV is 7% below theirs."}, "in_ωB97M-V": {"dipole_moment_D": 0.0, "mean_polarisability_Å³": 2.6}, "atoms_in_ωB97X-D3(BJ)_Å": "B 0.000 0.000 0.000; H 0.317 -0.721 -0.898; H -0.011 1.183 -0.160; H -0.305 -0.463 1.058", "run_times": ["ωB97X-D3(BJ) relaxations of a neutral species, with its vibrations, and its single points in four functionals and with spin–orbit coupling, and its ions at that structure, its Hartree–Fock orbitals and its dipole in small fields, in PySCF (4 atoms): 20 s on 4 vCPUs (AMD EPYC).", "ωB97X-D3(BJ) single points of a neutral and its cation, with the neutral's Hartree–Fock orbitals and G0W0 levels, in PySCF (4 atoms): 7 s on 4 vCPUs (Intel Xeon)."]}